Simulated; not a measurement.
{"formula": "Ag2Zn6Al", "space_group": "C2/c", "property": "plasma frequency and Fermi velocity", "method": {"name": "r²SCAN", "program": "The DFT code and BoltzTraP2 26.3.1", "known_error": "In our tests on 28 metals, its plasma frequencies missed the measured ones by 13% in the median and were mostly too high, most of all in the magnets Fe and FeSn, at 1.7 and 2.6 times the measured."}, "notes": ["BoltzTraP2 interpolated the bands from 4278 irreducible k-points. The sums over the Fermi surface are at 300 K, without spin–orbit coupling. The plasma frequency is Drude's, unscreened. All electrons are taken to have one mean free path λ, which isn't calculated. Correlations that make electrons heavier are left out."], "caution": "The crystal's structure or ground state is in some doubt; see the notes after the results.", "structure": {"cell": {"a": 7.45, "b": 11.098, "c": 7.83, "beta": 119.2}, "sites": [["Ag", "8f", 0.2155, 0.2484, 0.2974], ["Zn", "8f", 0.0602, 0.4138, 0.4361], ["Zn", "8f", 0.1605, -0.0001, 0.6887], ["Zn", "8f", 0.133, 0.1533, 0.9327], ["Al", "4e", 0, 0.6255, 0.25]], "relaxed_in": "r²SCAN", "starting_structure": "a calculated one from the Alexandria database"}, "values": {"plasma_frequency_eV": 5.17, "rms_fermi_velocity_1e5_m_per_s": 8.89, "resistivity_times_mean_free_path_1e-16_ohm_m2": 17.4, "lowest_plasma_frequency_eV": 4.75, "highest_plasma_frequency_eV": 5.59, "resistivity_times_mean_free_path_along_best_axis_1e-16_ohm_m2": 15.6, "resistivity_times_mean_free_path_along_worst_axis_1e-16_ohm_m2": 20.0}, "ground_state": {"method": "r²SCAN", "program": "dft", "energy_above_hull_meV_per_atom": 59, "magnetic_order": "none"}, "notes_on_the_results": {"notes": ["The plasma frequency is 5.59 eV at 3° from [101], 5.14 at 6° from [10−1] and 4.75 along b, with a root mean square of 5.17. On their own k-mesh, these sums have 0.20 states per eV and atom at the Fermi level.", "The resistivity times λ is 15.6 × 10⁻¹⁶ Ω m² at 15° from the normal to the bc plane, 17.2 at 15° from c and 20.0 along b, with a harmonic mean of 17.4.", "The remaining notes are on the crystal's structure and ground state.", "The crystal's relaxation moved far from the starting structure."]}, "run_times": {"this_property": ["r²SCAN single point with band energies, 13 runs (18 atoms, 180 k-points): from 18 s (bands at 88 k-points) to 1.9 min (bands at 1,070 k-points) on 16 vCPUs (Intel Xeon), summing to 14 min.", "BoltzTraP2, band interpolation and Boltzmann transport, 4 runs (18 atoms, 6 bands): from 8 s (88 irreducible k-points) to 16 s (1,586 irreducible k-points) on 4 vCPUs (AMD EPYC), summing to 48 s.", "BoltzTraP2, band interpolation and Boltzmann transport (18 atoms, 6 bands, 4,278 irreducible k-points): 38 s on 32 vCPUs (AMD EPYC).", "Together these used 4.0 vCPU-hours."]}}